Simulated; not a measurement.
{"series": "Al0.75Sc0.25N with n Y on cation sites, in a cell of 48 formula units, as a film at +2% strain", "what_changes": "the number n", "about": "These values are gathered from the members' own records, and the series may have further members that aren't given here. A pair of members is compared in the methods that have both. The methods disagree on it if two put it in opposite orders, each by more than any stated margin, and it's otherwise too close to tell if one is within that margin. Signs are counted likewise. A percentage is null where the mean size is within the margin. Agreement between methods doesn't show that they're right.", "quantities": [{"quantity": "the wurtzite phase's gap, in eV", "methods_and_checks": ["DFT, from structures that the learned potential PET-MAD proposed. Each semilocal functional has its own relaxations, and any other method is a single point on those of r²SCAN+rVV10. A film is a bulk cell, strained from its own composition's stress-free wurtzite phase. The gap counts a defect's level. The nearest checks against measurements follow. The HSE06 gap, against AlScN, AlBN, AlYN and ZnMgO films: 12% off on 13 values (mark 10%); the changes are 39% off; 7 of 8 go the right way. This missed our marks."], "members": [{"member": "n = 0 (Al36Sc12N48)", "r²SCAN+rVV10": 3.48, "r²SCAN": 3.53, "PBEsol": 2.97, "LDA": 2.91, "HSE06": 4.36}, {"member": "n = 4 (Al32Sc12Y4N48)", "r²SCAN+rVV10": 3.31, "r²SCAN": 3.36, "PBEsol": 2.79, "LDA": 2.73, "HSE06": 4.14}, {"member": "n = 8 (Al28Sc12Y8N48)", "r²SCAN+rVV10": 3.07, "r²SCAN": 3.14, "PBEsol": 2.53, "LDA": 2.44, "HSE06": 3.88}], "agreement": {"margin": 0.03, "all methods": {"on_each_member's_sign": {"agree": 3, "disagree": 0}, "on_each_pair's_order": {"agree": 3, "disagree": 0}}, "r²SCAN against r²SCAN+rVV10": {"on_each_member's_sign": {"agree": 3, "disagree": 0}, "on_each_pair's_order": {"agree": 3, "disagree": 0}, "mean_difference": 0.0567, "mean_absolute_difference_as_percent_of_the_mean_size": 1.7, "mean_absolute_difference_in_changes_between_members_as_percent_of_their_mean_size": 4.9}, "PBEsol against r²SCAN+rVV10": {"on_each_member's_sign": {"agree": 3, "disagree": 0}, "on_each_pair's_order": {"agree": 3, "disagree": 0}, "mean_difference": -0.523, "mean_absolute_difference_as_percent_of_the_mean_size": 15.9, "mean_absolute_difference_in_changes_between_members_as_percent_of_their_mean_size": 7.3}, "LDA against r²SCAN+rVV10": {"on_each_member's_sign": {"agree": 3, "disagree": 0}, "on_each_pair's_order": {"agree": 3, "disagree": 0}, "mean_difference": -0.593, "mean_absolute_difference_as_percent_of_the_mean_size": 18.1, "mean_absolute_difference_in_changes_between_members_as_percent_of_their_mean_size": 14.6}, "HSE06 against r²SCAN+rVV10": {"on_each_member's_sign": {"agree": 3, "disagree": 0}, "on_each_pair's_order": {"agree": 3, "disagree": 0}, "mean_difference": 0.84, "mean_absolute_difference_as_percent_of_the_mean_size": 25.6, "mean_absolute_difference_in_changes_between_members_as_percent_of_their_mean_size": 17.1}}}, {"quantity": "the barrier to uniform reversal by the layered hexagonal structure, in meV per formula unit", "methods_and_checks": ["DFT, from structures that the learned potential PET-MAD proposed. Each semilocal functional has its own relaxations, and any other method is a single point on those of r²SCAN+rVV10. A film is a bulk cell, strained from its own composition's stress-free wurtzite phase. A barrier is its top over the starting state, so it leaves out the larger climb from any lower structure on the way. Barriers have no measured values. The nearest checks against measurements follow, for r²SCAN+rVV10. The steepest slope of a uniform reversal's energy against its polarisation, in stress-free cells, against alloy films' coercive fields: 4.0 times as large on 9 values (mark 50%). This missed our marks. In clamped AlScN it's 6 times. Films switch by nuclei and moving walls. That slope's relative changes, against those of coercive fields: the changes are 39% off; 12 of 14 go the right way. This met our marks."], "members": [{"member": "n = 0 (Al36Sc12N48)", "r²SCAN+rVV10": 155.3, "r²SCAN": 165.6, "PBEsol": 118.8, "LDA": 111.6, "HSE06": 154.7}, {"member": "n = 4 (Al32Sc12Y4N48)", "r²SCAN+rVV10": 159.5, "r²SCAN": 169.1, "PBEsol": 120.4, "LDA": 115.8, "HSE06": 156.9}, {"member": "n = 8 (Al28Sc12Y8N48)", "r²SCAN+rVV10": 139.3, "r²SCAN": 149.1, "PBEsol": 100.1, "LDA": 95.1, "HSE06": 136.2}], "agreement": {"margin": 2.0, "all methods": {"on_each_member's_sign": {"agree": 3, "disagree": 0}, "on_each_pair's_order": {"agree": 2, "disagree": 0, "too_close_to_tell": 1}}, "r²SCAN against r²SCAN+rVV10": {"on_each_member's_sign": {"agree": 3, "disagree": 0}, "on_each_pair's_order": {"agree": 3, "disagree": 0}, "mean_difference": 9.9, "mean_absolute_difference_as_percent_of_the_mean_size": 6.5, "mean_absolute_difference_in_changes_between_members_as_percent_of_their_mean_size": 3.5}, "PBEsol against r²SCAN+rVV10": {"on_each_member's_sign": {"agree": 3, "disagree": 0}, "on_each_pair's_order": {"agree": 2, "disagree": 0, "too_close_to_tell": 1}, "mean_difference": -38.3, "mean_absolute_difference_as_percent_of_the_mean_size": 25.3, "mean_absolute_difference_in_changes_between_members_as_percent_of_their_mean_size": 13.4}, "LDA against r²SCAN+rVV10": {"on_each_member's_sign": {"agree": 3, "disagree": 0}, "on_each_pair's_order": {"agree": 3, "disagree": 0}, "mean_difference": -43.9, "mean_absolute_difference_as_percent_of_the_mean_size": 29.0, "mean_absolute_difference_in_changes_between_members_as_percent_of_their_mean_size": 2.5}, "HSE06 against r²SCAN+rVV10": {"on_each_member's_sign": {"agree": 3, "disagree": 0}, "on_each_pair's_order": {"agree": 3, "disagree": 0}, "mean_difference": -2.1, "mean_absolute_difference_as_percent_of_the_mean_size": 1.4, "mean_absolute_difference_in_changes_between_members_as_percent_of_their_mean_size": 12.4}}}, {"quantity": "the barrier on the lowest free path found, in meV per formula unit", "methods_and_checks": ["DFT, from structures that the learned potential PET-MAD proposed. Each semilocal functional has its own relaxations, and any other method is a single point on those of r²SCAN+rVV10. A film is a bulk cell, strained from its own composition's stress-free wurtzite phase. A barrier is its top over the starting state, so it leaves out the larger climb from any lower structure on the way. On a free path the rows of atoms needn't reverse in step, so its barrier depends on the cell's size. The main method is r²SCAN+rVV10. The other methods have only the saddle that is highest in the main one. Barriers have no measured values. The nearest checks against measurements follow, for r²SCAN+rVV10. The steepest slope of a uniform reversal's energy against its polarisation, in stress-free cells, against alloy films' coercive fields: 4.0 times as large on 9 values (mark 50%). This missed our marks. In clamped AlScN it's 6 times. Films switch by nuclei and moving walls. That slope's relative changes, against those of coercive fields: the changes are 39% off; 12 of 14 go the right way. This met our marks."], "members": [{"member": "n = 0 (Al36Sc12N48)", "r²SCAN+rVV10": 64.4, "r²SCAN": 63.3, "PBEsol": 60.0, "LDA": 61.0, "HSE06": 62.5}, {"member": "n = 4 (Al32Sc12Y4N48)", "r²SCAN+rVV10": 53.5, "r²SCAN": 52.3, "PBEsol": 48.4, "LDA": 49.6, "HSE06": 50.6}, {"member": "n = 8 (Al28Sc12Y8N48)", "r²SCAN+rVV10": 37.6, "r²SCAN": 36.7, "PBEsol": 33.1, "LDA": 33.6, "HSE06": 35.1}], "agreement": {"margin": 2.0, "all methods": {"on_each_member's_sign": {"agree": 3, "disagree": 0}, "on_each_pair's_order": {"agree": 3, "disagree": 0}}, "r²SCAN against r²SCAN+rVV10": {"on_each_member's_sign": {"agree": 3, "disagree": 0}, "on_each_pair's_order": {"agree": 3, "disagree": 0}, "mean_difference": -1.07, "mean_absolute_difference_as_percent_of_the_mean_size": 2.1, "mean_absolute_difference_in_changes_between_members_as_percent_of_their_mean_size": 1.1}, "PBEsol against r²SCAN+rVV10": {"on_each_member's_sign": {"agree": 3, "disagree": 0}, "on_each_pair's_order": {"agree": 3, "disagree": 0}, "mean_difference": -4.67, "mean_absolute_difference_as_percent_of_the_mean_size": 9.0, "mean_absolute_difference_in_changes_between_members_as_percent_of_their_mean_size": 2.6}, "LDA against r²SCAN+rVV10": {"on_each_member's_sign": {"agree": 3, "disagree": 0}, "on_each_pair's_order": {"agree": 3, "disagree": 0}, "mean_difference": -3.77, "mean_absolute_difference_as_percent_of_the_mean_size": 7.3, "mean_absolute_difference_in_changes_between_members_as_percent_of_their_mean_size": 2.2}, "HSE06 against r²SCAN+rVV10": {"on_each_member's_sign": {"agree": 3, "disagree": 0}, "on_each_pair's_order": {"agree": 3, "disagree": 0}, "mean_difference": -2.43, "mean_absolute_difference_as_percent_of_the_mean_size": 4.7, "mean_absolute_difference_in_changes_between_members_as_percent_of_their_mean_size": 3.7}}}, {"quantity": "the polarisation that reverses by the layered hexagonal structure, in μC/cm²", "methods_and_checks": ["DFT, from structures that the learned potential PET-MAD proposed. Each semilocal functional has its own relaxations, and any other method is a single point on those of r²SCAN+rVV10. A film is a bulk cell, strained from its own composition's stress-free wurtzite phase. The nearest checks against measurements follow, for r²SCAN+rVV10. The polarisation, against the remanent one of AlScN, AlBN, AlYN, AlGdN, GaScN and ZnMgO films: 7% off on 15 values (mark 10%); the changes are 37% off; 6 of 6 go the right way. This met our marks."], "members": [{"member": "n = 0 (Al36Sc12N48)", "r²SCAN+rVV10": 103.9, "r²SCAN": 104.8, "PBEsol": 101.3, "LDA": 101.5}, {"member": "n = 4 (Al32Sc12Y4N48)", "r²SCAN+rVV10": 95.4, "r²SCAN": 96.4, "PBEsol": 92.2, "LDA": 92.1}, {"member": "n = 8 (Al28Sc12Y8N48)", "r²SCAN+rVV10": 85.9, "r²SCAN": 87.3, "PBEsol": 81.7, "LDA": 80.8}], "agreement": {"margin": 0.3, "all methods": {"on_each_member's_sign": {"agree": 3, "disagree": 0}, "on_each_pair's_order": {"agree": 3, "disagree": 0}}, "r²SCAN against r²SCAN+rVV10": {"on_each_member's_sign": {"agree": 3, "disagree": 0}, "on_each_pair's_order": {"agree": 3, "disagree": 0}, "mean_difference": 1.1, "mean_absolute_difference_as_percent_of_the_mean_size": 1.2, "mean_absolute_difference_in_changes_between_members_as_percent_of_their_mean_size": 2.8}, "PBEsol against r²SCAN+rVV10": {"on_each_member's_sign": {"agree": 3, "disagree": 0}, "on_each_pair's_order": {"agree": 3, "disagree": 0}, "mean_difference": -3.33, "mean_absolute_difference_as_percent_of_the_mean_size": 3.5, "mean_absolute_difference_in_changes_between_members_as_percent_of_their_mean_size": 8.9}, "LDA against r²SCAN+rVV10": {"on_each_member's_sign": {"agree": 3, "disagree": 0}, "on_each_pair's_order": {"agree": 3, "disagree": 0}, "mean_difference": -3.6, "mean_absolute_difference_as_percent_of_the_mean_size": 3.8, "mean_absolute_difference_in_changes_between_members_as_percent_of_their_mean_size": 15.0}}}]}